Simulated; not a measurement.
{"property": "how strain changes a hop's barrier", "host": "α-Al2O3", "formula": "Al2O3", "defect": "an interstitial As", "symbol": "As_i", "method": "Plane-wave PAW DFT, in a supercell of 190 sites with one k-point away from Γ, Gaussian smearing of 0.01 eV and no symmetry, at 0 K and without vibrations, dispersion or spin–orbit coupling. The starts are the lowest form and the highest saddle of the lowest path for long-range travel that a search with elastic bands had found in r²SCAN, without strain and with an older build. r²SCAN relaxed the atoms to 0.005 eV/Å without strain, and to 0.01 at each strain of the series. The saddle, to twice those forces, came from a minimum-mode search that tested its curvature and order once but not its ends, and was mostly followed by relaxations across that mode and our own Newton steps along it. HSE06 and PBEsol each moved the atoms again, without strain. Each method has its own lattice and elastic constants, and its cutoff's middle is 570 eV in r²SCAN, 510 eV in HSE06 and 510 eV in PBEsol. Each relaxed cell was searched for lower electronic states. A strained one starts from the unstrained structure and magnetic order, so another form may come lower under strain. Dipoles come from the stress less the perfect supercell's, averaged over the defect's own symmetry. Charged formation energies have Kumagai and Oba's correction, with r²SCAN's static permittivity and its slope in the strain. Their dipoles take the band edge's own slope, in place of the program's estimated offset. A barrier is a plain difference of energies.", "known_error": "This kind missed its check against measurements. The main methods missed five measured migration volumes, all small, by 93% of their mean size on average. Only one was in a host with a gap, germanium, where r²SCAN has the right sign but over twice the size. No saddle's anisotropy was checked. A migration volume can depend on the supercell's size, mostly in oxides and Ge. In r²SCAN a larger supercell changed 13 of 77 migration volumes by over 10% and 0.5 Å³, with a median of 19% among those. Ten of them were among the 32 in oxides, and two among the five in Ge.", "definitions": "Strain and stress are positive in tension. The conventional cell's a lies along x and its b in the plane of x and y, and tensors are listed as xx, yy, zz, yz, xz and xy. The elastic dipole is minus the formation energy's slope in the strain, with the atoms' chemical potentials fixed. The relaxation volume is that energy's slope in the pressure, where 1 Å³ is 6.24 meV/GPa. It's the crystal's change of volume at a fixed number of sites. An atom's listed neighbours are only its nearest, and may leave out bonds that are over about a tenth longer. A charged defect's values depend on where its electrons go, and have the Fermi level tied to the valence band's top unless they name the conduction band. Where a strain splits either edge, dipoles and slopes take its mean. The barrier is the saddle's energy over the lowest form's, which needn't lie beside it, and leaves out the defect's formation. The migration dipole is the saddle's less the mean over the lowest form's orientations, and a positive migration volume means that pressure raises the barrier. Under biaxial strain the crystal is a film on the named plane with a free face, and under uniaxial stress a bar along the named direction with free sides, both by linear elasticity. Slopes are for the printed orientation under each equivalent plane or direction. The series takes at each sign the one that lowers the energy most, as if the defect could turn, and does so for the form and the saddle separately, so it gives the easiest copy of this hop, which needn't be enough for long-range travel. The barrier's slopes hold only while a strain splits the lowest form's orientations by less than kT.", "notes": ["In its lowest form the added As has taken a site of O, and the atom between the sites is the O that it ousted.", "This charge needn't be the stable one at a given Fermi level."], "host_crystal": {"space_group": "R-3c", "a_b_c_Å": {"r²SCAN": [4.759, 4.759, 12.996], "HSE06": [4.753, 4.753, 12.98], "PBEsol": [4.774, 4.774, 13.014]}, "volume_per_atom_Å3": {"r²SCAN": 8.5, "HSE06": 8.46, "PBEsol": 8.56}, "bulk_modulus_GPa": {"r²SCAN": 255, "HSE06": 258, "PBEsol": 242}, "elastic_constants_in_r²SCAN_GPa": {"C11": 499, "C12": 162, "C13": 119, "C14": 22, "C24": -22, "C33": 503, "C44": 150, "C56": 22, "C66": 168}, "band_gap_eV": {"r²SCAN": 7.15, "HSE06": 8.17, "PBEsol": 6.04}, "gap_under_pressure_meV_per_GPa": {"r²SCAN": 49.6, "HSE06": 51.3, "PBEsol": 49.4}}, "lowest_form": {"charge": -1, "net_spin_μB": 0, "structure_in_r²SCAN": {"point_group_within_0.1_Å": "1", "in_words": "One As has 1 O at 1.79 Å and 4 Al at 2.15 to 2.30 Å, and lies 0.23 Å from a site of O, which in the perfect crystal has 4 neighbours at a mean 1.91 Å. One O lies between the sites, with 2 Al at 1.79 to 1.84 Å and 1 As at 1.79 Å. The host's other largest moves are Al by 0.48 Å, Al by 0.45 Å, O by 0.32 Å and O by 0.31 Å.", "nearest_atoms_Å": ["O 0.31 -0.70 -0.47", "As -0.31 0.70 0.47", "Al 0.69 -1.18 1.21", "Al 0.40 -0.75 -2.31", "Al 0.75 2.26 -0.56", "O -0.38 -2.56 0.58", "Al -2.03 0.36 1.89", "O 2.37 -0.78 0.56", "Al -2.05 0.70 -1.03"]}, "Bader_charges_and_volumes_in_r²SCAN": "As -1.01 e and 17.6 Å³; O -1.45 e and 9.2 Å³; the perfect host's Al +2.60 e and 3.1 Å³; the perfect host's O -1.73 e and 12.1 Å³", "elastic_dipole_eV": {"r²SCAN": [51.9, 52.0, 28.8, -15.1, 2.4, 2.8], "HSE06": [51.8, 52.1, 28.8, -15.0, 2.4, 2.8], "PBEsol": [47.4, 48.4, 26.0, -14.2, 2.2, 2.5]}, "relaxation_volume_Å3": {"r²SCAN": 27.4, "HSE06": 27.2, "PBEsol": 26.6}, "relaxation_volume_with_the_Fermi_level_at_the_conduction_band_Å3": {"r²SCAN": 19.5, "HSE06": 18.9, "PBEsol": 18.6}}, "saddle": {"charge": -1, "net_spin_μB": 0, "structure_in_r²SCAN": {"point_group_within_0.1_Å": "1", "in_words": "One As lies between the sites, with 1 O at 1.86 Å, 1 O at 2.10 Å and 3 Al at 2.16 to 2.23 Å. One O lies between the sites, with 1 Al at 1.69 Å and 1 As at 1.86 Å. A site of O, which in the perfect crystal has 4 neighbours at a mean 1.91 Å, is empty, with 2 Al at 1.99 to 2.07 Å, 1 Al at 2.37 Å and 1 Al at 2.60 Å from its middle. The host's other largest moves are Al by 0.82 Å, Al by 0.52 Å, O by 0.45 Å and O by 0.38 Å.", "nearest_atoms_Å": ["O -0.84 -0.41 -0.30", "As 0.78 0.43 0.09", "Al -1.81 -0.20 1.07", "Al 0.76 -1.66 -0.68", "O 2.65 1.33 0.40", "Al 0.72 1.34 2.04", "Al 0.80 1.25 -1.93", "O 1.57 -0.29 -2.33"]}, "Bader_charges_and_volumes_in_r²SCAN": "As -0.91 e and 17.6 Å³; O -1.53 e and 10.5 Å³", "elastic_dipole_eV": {"r²SCAN": [58.0, 54.1, 50.4, 5.2, -3.9, -2.9], "HSE06": [58.3, 54.1, 50.2, 5.0, -4.0, -3.0], "PBEsol": [51.9, 51.4, 45.2, 5.7, -3.0, -2.3]}, "relaxation_volume_Å3": {"r²SCAN": 33.9, "HSE06": 33.6, "PBEsol": 32.7}, "relaxation_volume_with_the_Fermi_level_at_the_conduction_band_Å3": {"r²SCAN": 25.9, "HSE06": 25.4, "PBEsol": 24.8}}, "hop": {"largest_moves_between_its_ends": "As by (1.0, 0.9, 0.0) Å and O by (0.9, -0.3, 0.6) Å", "barrier_eV": {"r²SCAN": 1.31, "HSE06": 1.26, "PBEsol": 1.26}, "migration_dipole_eV": {"r²SCAN": [6.0, 2.1, 21.5, 5.2, -3.9, -2.9], "HSE06": [6.4, 2.1, 21.4, 5.0, -4.0, -3.0], "PBEsol": [4.0, 3.5, 19.2, 5.7, -3.0, -2.3]}, "migration_volume_Å3": {"r²SCAN": 6.4, "HSE06": 6.5, "PBEsol": 6.2}, "slopes_of_the_barrier": {"meV_per_%_of_biaxial_strain": {"(0 0 1)": {"r²SCAN": 20, "HSE06": 19, "PBEsol": 22}}, "meV_per_%_of_strain_under_uniaxial_stress": {"[1 0 0]": {"r²SCAN": -8, "HSE06": -12, "PBEsol": 15}, "[0 1 0]": {"r²SCAN": -12, "HSE06": -11, "PBEsol": -17}, "[1 1 0]": {"r²SCAN": 42, "HSE06": 43, "PBEsol": 26}}}, "classical_rates_with_an_assumed_prefactor_of_1e13_per_s": {"at_400_°C": {"log10_of_hops_per_s": {"r²SCAN": 3.2, "HSE06": 3.6, "PBEsol": 3.5}, "factor_at_1_GPa_of_pressure": {"r²SCAN": 0.5, "HSE06": 0.5, "PBEsol": 0.52}, "range_of_the_methods_in_decades": 0.4}, "at_1000_°C": {"log10_of_hops_per_s": {"r²SCAN": 7.8, "HSE06": 8.0, "PBEsol": 8.0}, "factor_at_1_GPa_of_pressure": {"r²SCAN": 0.69, "HSE06": 0.69, "PBEsol": 0.7}, "range_of_the_methods_in_decades": 0.2}}}, "agreement_of_the_methods": "Each of the defect's volumes and slopes has 3 methods. Of the 9 that aren't close to zero, they differ on the sign of 1 (the uniaxial slope for the barrier on [1 0 0]), and their range is a median 5% of the largest size.", "series_in_r²SCAN": {"hydrostatic_pressure": {"volume_change_%": [-1.5, 0.0, 1.5], "pressure_GPa": [3.96, 0.0, -3.71], "lowest_form": {"mean_distance_from_As_to_its_1_nearest_O_Å": [1.791, 1.793, 1.795]}, "saddle": {"mean_distance_from_As_to_its_1_nearest_O_Å": [1.865, 1.861, 1.857]}, "barrier_eV": [1.466, 1.313, 1.159]}, "biaxial_strain_on_(0 0 1)": {"strain_%": [-2.0, -1.0, 0.0, 1.0, 2.0], "stress_GPa": [-12.97, -6.27, 0.0, 5.85, 11.31], "volume_change_per_unit_strain": 1.53, "lowest_form": {"mean_distance_from_As_to_its_1_nearest_O_Å": [1.792, 1.792, 1.793, 1.795, 1.796]}, "saddle": {"mean_distance_from_As_to_its_1_nearest_O_Å": [1.87, 1.862, 1.861, 1.872, 1.886]}, "barrier_eV": [1.256, 1.288, 1.313, 1.333, 1.362]}, "uniaxial_stress_along_[1 0 0]_unless_another_is_named": {"strain_%": [-1.0, 0.0, 1.0], "stress_GPa": [-4.31, 0.0, 4.23], "volume_change_per_unit_strain": 0.54, "lowest_form": {"direction": ["[0 1 0]", null, "[1 0 0]"], "mean_distance_from_As_to_its_1_nearest_O_Å": [1.796, 1.793, 1.794]}, "saddle": {"direction": ["[1 1 0]", null, "[0 1 0]"], "mean_distance_from_As_to_its_1_nearest_O_Å": [1.857, 1.861, 1.868]}, "barrier_eV": [1.307, 1.313, 1.329]}}, "run_times": ["r²SCAN relaxation and search for lower states of the perfect supercell, in the DFT code (190 atoms): 118 s on 8 vCPUs (AMD EPYC).", "r²SCAN relaxation and search for lower states, in the DFT code (191 atoms): 232 s on 8 vCPUs (Intel Xeon).", "r²SCAN relaxations and searches for lower states under strain of the perfect supercell, in the DFT code, 5 runs (190 atoms): 191 to 291 s each on 8 vCPUs (AMD EPYC).", "r²SCAN relaxations and searches for lower states under strain, in the DFT code (191 atoms): 1,158 s on 8 vCPUs (Intel Xeon).", "r²SCAN saddle search and search for lower states, in the DFT code (191 atoms): 1,098 s on 8 vCPUs (Intel Xeon).", "r²SCAN saddle searches and searches for lower states under strain, in the DFT code (191 atoms): 1,125 s on 8 vCPUs (AMD EPYC).", "HSE06 relaxation and search for lower states of the perfect supercell, in the DFT code (190 atoms): 35 s on one H200.", "HSE06 relaxation and search for lower states, in the DFT code (191 atoms): 22 s on one H200.", "HSE06 saddle search and search for lower states, in the DFT code (191 atoms): 25 s on one H200.", "PBEsol relaxation and search for lower states of the perfect supercell, in the DFT code (190 atoms): 55 s on 8 vCPUs (AMD EPYC).", "PBEsol relaxation and search for lower states, in the DFT code (191 atoms): 88 s on 8 vCPUs (AMD EPYC).", "PBEsol saddle search and search for lower states, in the DFT code (191 atoms): 152 s on 8 vCPUs (Intel Xeon)."]}